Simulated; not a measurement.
{"formula": "CuCoTeO6", "space_group": "Pc", "property": "altermagnetism and spin splitting", "method": {"name": "r²SCAN+U (U = 3 eV on Cu and 2.3 eV on Co)", "program": "dft", "known_error": "Its classing of a given order agreed with a second analysis for all 137 antiferromagnets in our tests, so it is as sure as the calculated order and structure."}, "notes": ["These values belong to the calculated collinear order, which may well not be the real one, and another order would have others.", "In the calculated order, spins are parallel out to 4.48 Å, and opposed in all of the Cu–Cu pairs at 4.50 Å and in half at 5.47 Å. The real crystal's pattern can be another.", "The values leave out spin–orbit coupling.", "The remaining notes are on the crystal's structure and ground state.", "In our tests on ten oxides and oxychlorides of divalent Cu, the gap in r²SCAN with a U missed measured ones by 0.4 eV on average, and was from 1.0 too narrow to 0.4 too wide.", "r²SCAN+U can choose the wrong magnetic order, or give one to a crystal that really has none.", "Where Cu is beyond divalent, the gap and the moments can be false: r²SCAN with a U gave both to LaCuO₃, whose films are paramagnetic metals (Wang et al., arXiv:2504.07369, 2025)."], "caution": "The crystal's structure or ground state is in some doubt; see the notes after the results.", "structure": {"cell": {"a": 4.483, "b": 4.499, "c": 9.971, "beta": 116.65}, "sites": [["Cu", "2a", 0, 0.2505, 0], ["Co", "2a", 0.3321, 0.2498, 0.3322], ["Te", "2a", 0.6651, 0.2497, 0.6665], ["O", "2a", 0.0247, 0.0516, 0.8297], ["O", "2a", 0.3017, 0.4363, 0.498], ["O", "2a", 0.3648, 0.0586, 0.169], ["O", "2a", 0.6257, 0.4419, 0.83], ["O", "2a", 0.6877, 0.0587, 0.4983], ["O", "2a", 0.9697, 0.4421, 0.1691]], "relaxed_in": "r²SCAN+U (U = 3 eV on Cu and 2.3 eV on Co)", "starting_structure": "a calculated one from the Alexandria database"}, "values": {"is_altermagnet": false, "largest_spin_moment_within_a_sphere_μB": 1.04, "best_other_order_less_best_altermagnet_meV_per_magnetic_atom": -53}, "ground_state": {"method": "r²SCAN+U", "program": "dft", "energy_above_hull_meV_per_atom": 52, "magnetic_order": "antiferromagnetic"}, "notes_on_the_results": {"notes": ["It isn't an altermagnet, since a translation takes one spin's atoms to the other's, which makes the two spins' bands the same at every k-point. Of the orders that were searched, the best altermagnet lies 53 meV per Cu higher. That compares the best order of each sort on the structure and k-points of the search's rougher runs, and so leaves out what each gains by relaxing.", "The remaining notes are on the crystal's structure and ground state.", "The crystal's structure is within 0.1 Å of space group P4_2nm.", "The crystal's relaxation began in space group P4_2nm with 18 atoms in the primitive cell, and didn't keep that symmetry.", "Against the structure on which the magnetic orders were first compared, the lowest one's relaxation strains the crystal by up to 1.1% and shifts atoms by up to 0.11 Å."]}}